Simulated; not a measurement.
{"formula": "Ca2CmNbO6", "space_group": "Pc", "property": "relaxed structure and formation energy", "method": {"name": "r²SCAN", "program": "dft", "known_error": "On compounds of Pa to Cm in our tests, with or without rVV10, it missed over 50 measured formation enthalpies by 0.07 to 0.08 eV per atom and 147 volumes by 2.2% on average."}, "notes": ["DFT took every step of the relaxation. No distortion of lower symmetry was looked for, except any that an order of spins or orbitals brings, so the crystal may be unstable against one.", "The values with spin–orbit coupling rest on a further run, with no atom moved and the spins started along c. All the others leave it out. With Pa to Cm we haven't tested the coupling's effect on the formation energy against measurement, and it can differ much between functionals and between programs.", "The hull is built from a list of measured and predicted phases of these elements, in the same method. Most of those were relaxed by a learned potential and then loosely by DFT, which in a few left the potential's cell as it was.", "In our tests the cohesive energies of 22 transition metals missed by 0.4 eV per atom on average, and a compound carries its elements' errors in proportion.", "In our tests the cohesive energies of Th to Cm missed by up to 1 eV per atom.", "The density takes Cm's mass number as 247.", "A label such as Ca1 counts that element's sites, in the structure's order.", "Our list of phases has no other structure of this formula, so none was compared.", "Nearly all the compounds of Cm from which the hull is built are copies of like elements' compounds, so a missing competing phase is likelier than usual.", "Curium has no stable isotope, so this crystal is radioactive.", "Its gap is called direct or indirect in the zone of the magnetic cell, which is twice as large as the crystal's primitive cell and folds its bands.", "In a wide-gap oxide of Ti, V, Nb, Ta, Mo or W, the gap in r²SCAN is typically 0 to 15% below the measured edge of absorption, by our tests.", "With spin–orbit coupling a gap in r²SCAN is usually too narrow, so it needn't be nearer the real one than the gap without.", "r²SCAN can choose the wrong magnetic order, or give one to a crystal that really has none."], "caution": "Some of these results are doubtful; see the notes after them.", "structure": {"cell": {"a": 5.587, "b": 5.881, "c": 9.827, "beta": 124.35}, "sites": [["Ca", "2a", 0, 0.1939, 0], ["Ca", "2a", 0.2292, 0.2462, 0.7465], ["Cm", "2a", 0.4565, 0.3102, 0.4907], ["Nb", "2a", 0.729, 0.2472, 0.2453], ["O", "2a", 0.0814, 0.0732, 0.3057], ["O", "2a", 0.39, 0.4274, 0.1943], ["O", "2a", 0.4942, 0.0401, 0.6744], ["O", "2a", 0.6208, 0.3049, 0.0182], ["O", "2a", 0.8322, 0.1904, 0.476], ["O", "2a", 0.9819, 0.474, 0.8217]], "relaxed_in": "r²SCAN", "before_relaxation": {"source": "a guess, made by putting other elements into another crystal's structure, with its cell estimated from like compounds, by learned potentials and a fit to DFT's volumes", "space_group": "Pc", "cell": {"a": 5.598, "b": 5.883, "c": 9.855, "beta": 124.43}, "sites": [["Ca", "2a", 0, 0.1941, 0], ["Ca", "2a", 0.2301, 0.2465, 0.7453], ["Cm", "2a", 0.4592, 0.3081, 0.4893], ["Nb", "2a", 0.7287, 0.2488, 0.2433], ["O", "2a", 0.0795, 0.0747, 0.3003], ["O", "2a", 0.3863, 0.4286, 0.1917], ["O", "2a", 0.489, 0.0378, 0.6719], ["O", "2a", 0.618, 0.3075, 0.0146], ["O", "2a", 0.8382, 0.193, 0.4753], ["O", "2a", 0.9761, 0.4677, 0.8172]]}}, "values": {"formation_energy_eV_per_atom": -3.306, "energy_above_hull_meV_per_atom": 1, "cohesive_energy_eV_per_atom": 6.45, "band_gap_eV": 3.49, "gap_is_direct": false, "least_direct_gap_eV": 3.55, "density_g_per_cm3": 6.43, "volume_Å3_per_atom": 13.33, "magnetic_order": "antiferromagnetic", "kind_of_order_is_decided_in_this_method": false, "net_moment_μB_per_formula_unit": 0.0, "formation_energy_with_spin_orbit_eV_per_atom": -3.3, "band_gap_with_spin_orbit_eV": 2.91, "dimensions_of_bonding": 3, "is_polar": true, "nearest_neighbours_Å": {"Nb–O": 1.97, "Ca–O": 2.26, "Cm–O": 2.29}, "neighbours": {"Ca1": "8 O at 2.32 to 2.97 Å [1 more O at 3.43 Å]", "Ca2": "6 O at 2.26 to 2.33 Å [CaO₆ octahedron, angles 84 to 96°]", "Cm": "8 O at 2.29 to 3.06 Å [1 more O at 3.48 Å]", "Nb": "6 O at 1.97 to 2.03 Å [NbO₆ octahedron, angles 87 to 93°]", "O1 and O3": "1 Nb at 1.99 to 2.01 Å, 3 Ca (1 at 2.26 to 2.31 and 2 at 2.67 to 2.97 Å) and 1 Cm at 2.31 to 2.32 Å", "O2": "1 Nb at 1.97 Å, 2 Ca at 2.30 and 2.36 Å and 2 Cm at 2.71 and 2.81 Å", "O4 and O5": "1 Nb at 1.99 to 2.03 Å, 2 Ca at 2.32 to 2.41 Å and 1 Cm at 2.29 to 2.40 Å", "O6": "1 Nb at 2.01 Å, 2 Ca at 2.32 and 2.37 Å and 2 Cm at 2.54 and 3.06 Å"}, "shortest_distances_of_other_pairs_Å": {"Ca–Ca": 3.27, "Ca–Cm": 3.28, "Ca–Nb": 3.32, "Cm–Nb": 3.32}, "lowest_mixture_of_other_formulas": [{"formula": "Ca4Nb2O9", "space_group": "P2_1/c", "share_of_atoms": 0.75, "formation_energy_eV_per_atom": -3.243, "structure_is_from": "the Materials Project"}, {"formula": "Cm2O3", "space_group": "Ia-3", "share_of_atoms": 0.25, "formation_energy_eV_per_atom": -3.499, "structure_is_by_analogy": true}], "energy_above_that_mixture_meV_per_atom": 1}, "notes_on_the_results": {"notes": ["The lowest orders that were compared lie within 1 meV per magnetic atom of each other, so in this method the crystal would order only below about 10 K, if at all, unless other pairs of spins couple more strongly.", "Through its 8 O, Ca1 shares faces with 1 Ca and 1 Nb, edges with 2 Ca, 4 Cm and 2 Nb, and corners with 5 Ca, 2 Cm and 1 Nb. Through its 6 O, Ca2 shares faces with 1 Ca and 1 Cm, edges with 2 Ca and 2 Cm, and corners with 1 Ca (Ca–O–Ca 112°), 1 Cm and 6 Nb. Through its 8 O, Cm shares faces with 1 Ca and 1 Nb, edges with 6 Ca and 2 Nb, and corners with 3 Ca, 4 Cm and 1 Nb. Through its 6 O, Nb shares faces with 1 Ca and 1 Cm, edges with 2 Ca and 2 Cm, and corners with 7 Ca and 1 Cm.", "The formation energy is relative to fcc Ca, antiferromagnetic distorted double hcp Cm, bcc Nb and O₂ molecules.", "The relaxed crystal is itself among the listed phases, one built by analogy with a form of Ca₂NdNbO₆.", "The magnetic order is undecided, since the lowest states are too close to rank with confidence.", "The gap depends on the order: in r²SCAN and on the same k-points, another state, with a net moment of 7.0 μB per formula unit, has a gap that is 0.17 eV narrower.", "Its band edges weren't searched for again with spin–orbit coupling, so its gap with that may be too wide."]}, "run_times": {"relaxation_and_ground_state": ["r²SCAN single point, 6 runs (20 atoms, spin-polarised): from 22 s (24 k-points, light settings) to 60 s (32 k-points, light settings) on 4 vCPUs, summing to 4.9 min.", "r²SCAN single point, 12 runs (spin-polarised): from 20 s (40 atoms, 16 k-points, light settings) to 63 s (40 atoms, 75 k-points) on 16 vCPUs (Intel Xeon), summing to 6.2 min.", "r²SCAN relaxation (20 atoms, 36 k-points, spin-polarised, 7 steps): 1.7 min on 16 vCPUs (Intel Xeon).", "r²SCAN single point with band energies, 3 runs (40 atoms, spin-polarised): from 33 s (18 k-points, bands at 12 k-points) to 3.8 min (75 k-points, bands at 49 k-points) on 16 vCPUs, summing to 5.5 min.", "r²SCAN+SOC single point with band energies (40 atoms, 18 k-points, bands at 12 k-points): 7.5 min on 16 vCPUs (Intel Xeon).", "Together these used 5.9 vCPU-hours."]}}